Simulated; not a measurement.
{"formula": "LaB4", "space_group": "P4/mbm", "property": "relaxed structure and ground state", "method": {"name": "optB88-vdW", "program": "VASP 6.6.1", "in_general": "The crystal is relaxed with density functional theory in VASP, a plane-wave PAW code, using optB88-vdW, a nonlocal van der Waals functional, with spin. DFT starts from a learned potential's guess (PET-MAD or PET-OMat) where that lies near the starting structure, and from the starting structure too where the guess goes far. A few collinear magnetic orders are tried wherever a moment survives, and the relaxation keeps the starting symmetry unless such an order lowers it. All this is at 0 K, for perfectly ordered crystals, without zero-point energy, spin–orbit coupling or a Hubbard U. VASP gives the energies, forces and stresses, and our own optimiser moves the atoms and the cell, with the stress corrected for the finite cutoff."}, "structure": {"cell": {"a": 7.317, "c": 4.189}, "sites": [["La", "4g", 0.1833, 0.6833, 0], ["B", "4e", 0, 0, 0.2056], ["B", "4h", 0.4111, 0.9111, 0.5], ["B", "8j", 0.0389, 0.1735, 0.5]], "relaxed_in": "optB88-vdW", "starting_structure": "a measured one from the Crystallography Open Database", "before_relaxation": {"space_group": "P4/mbm", "cell": {"a": 7.324, "c": 4.181}, "sites": [["La", "4g", 0.1834, 0.6834, 0], ["B", "4e", 0, 0, 0.2088], ["B", "4h", 0.4116, 0.9116, 0.5], ["B", "8j", 0.0394, 0.1743, 0.5]]}}, "values": {"volume_Å3_per_atom": 11.21, "density_g_per_cm3": 5.4, "formation_energy_eV_per_atom": -0.589, "band_gap_eV": 0.0, "magnetic_order": "none"}, "measured": ["Measured at an unlisted temperature: a = 7.324 Å and c = 4.181 Å (Kato et al., Acta Crystallographica B, 1974; COD 2105437). The relaxed volume is the same. In the measured cell, the relaxed fractional coordinates put every atom within 0.02 Å of its measured place."], "notes_on_the_results": {"notes": ["Relaxed LaB₄: space group P4/mbm, 20 atoms in the primitive cell, 11.21 Å³ per atom, 5.40 g/cm³", "Neighbours: La has 18 B at 2.81 to 3.15 Å and 5 La at 3.79 Å. B1 has 5 B (1 at 1.72 and 4 at 1.79 Å) and 4 La at 2.81 Å. B2 has 3 B (2 at 1.78 and 1 at 1.84 Å) and 6 La (4 at 2.97 and 2 at 3.15 Å). B3 has 5 B (1 at 1.78, 2 at 1.79 and 2 at 1.84 Å) and 4 La (2 at 2.85 and 2 at 2.92 Å).", "Formation energy: −0.589 eV per atom, from double hcp La (space group P6_3/mmc) and α-rhombohedral B (space group R-3m).", "Magnetism: no moments survive from a start with parallel spins.", "Band gap (optB88-vdW): none, as the valence and conduction bands overlap, by at least 0.62 eV. The density of states at the Fermi level, averaged over about 0.1 eV, is 0.12 per eV per atom."]}, "run_times": {"this_calculation": ["VASP, optB88-vdW single point, 2 runs (20 atoms): 74 s (192 k-points) and 76 s (24 k-points, spin-polarised, light settings) on 32 vCPUs.", "The learned potential PET-OMat, finite-difference Hessian to precondition DFT's relaxation (20 atoms): 12 s on 4 vCPUs (AMD EPYC).", "VASP, optB88-vdW relaxation (20 atoms, 80 k-points, 4 steps): 3.2 min on 32 vCPUs (Intel Xeon).", "VASP, optB88-vdW single point with band energies (20 atoms, 192 k-points, bands at 307 k-points): 5.1 min on 32 vCPUs (AMD EPYC).", "Together these used 5.8 vCPU-hours."]}}